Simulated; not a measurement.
{"formula": "Cu6InO8", "space_group": "Fm-3m", "property": "electron–phonon coupling and superconductivity", "method": {"name": "An attempt at harmonic phonons and their coupling to the electrons by linear response in r²SCAN, without spin–orbit coupling, and then at the isotropic Eliashberg equations, with an assumed μ* of 0.13, the conventional value (arXiv:cond-mat/9604124), which we take at the phonons' root mean square energy", "program": "dft", "known_error": "In our tests on 39 superconductors it gave 0.3 to 5.5 times the measured transition temperature, and typically 1.3 times, on 20 its λ was typically 1.5 times the value inferred from experiment, and a few metals that hardly superconduct, or don't, got transitions of up to 12 K."}, "notes": ["The remaining notes are on the crystal's structure and ground state.", "Without a U, r²SCAN can turn an insulating oxide or halide with moments into a metal.", "r²SCAN can give a metal moments that are too large, or that the real one lacks, and can choose the wrong order."], "caution": "Some of these results are doubtful; see the notes after them.", "structure": {"cell": {"a": 9.143}, "sites": [["Cu", "24d", 0, 0.25, 0.25], ["In", "4a", 0, 0, 0], ["O", "32f", 0.1425, 0.1425, 0.1425]], "relaxed_in": "r²SCAN", "starting_structure": "a calculated one from the Materials Project"}, "values": {"electron_phonon_coupling_lambda": null, "superconducting_temperature_K": null}, "ground_state": {"method": "r²SCAN", "program": "dft", "energy_above_hull_meV_per_atom": 15, "magnetic_order": "ferrimagnetic"}, "notes_on_the_results": {"notes": ["No value is given. The ground state has moments, which a run in PBEsol didn't keep, and this calculation is of the crystal without them.", "The run for the linear response has 4.8 times as many states at the Fermi level as the ground state's, so its coupling could be that of another state. Relaxed again, its volume is 0.4% smaller. The run's numbers follow all the same. They may be far off.", "The DFT code relaxed the crystal again in r²SCAN, where its volume is 0.4% smaller. Linear response gave its harmonic phonons and their coupling to the electrons, on a mesh that stands for a supercell 13 Å wide. The electrons' smearing of 0.4 eV, with which the phonons were calculated, can hide a weak charge-density wave. For the sums over the Fermi surface, the phonons and their coupling were interpolated onto a much denser mesh.", "Coupling: λ = 0.41, with 0.70 states per eV per atom at r²SCAN's Fermi level. The density of states is averaged over much less than 0.1 eV, and a mean over that range differs from it. The phonons that couple have a logarithmic mean of 34.6 meV and a root mean square of 46.1 meV, so λ⟨ω²⟩ = 861 meV². That product goes inversely as the mass of the atoms that move, so it weighs light atoms most, and compares the strength of scattering only between crystals of like masses. The highest phonon is 72.6 meV.", "Phonons under 48.2 meV give half of λ. By wavevector, the 42% of the zone that couples most strongly gives half. The three lowest of the 45 branches give 11%. By the atoms that move, Cu gives 0.16, In gives 0.02 and O gives 0.23.", "Transition: the isotropic Eliashberg equations give 0.64 K with an assumed repulsion of μ* = 0.13 at the phonons' root mean square energy, 1.5 K with 0.10 and 0.21 K with 0.16. McMillan's formula gives 0.82 K, and Allen and Dynes's 0.83 K.", "The anisotropic equations, which let the gap vary over the Fermi surface as it can in a clean crystal, and follow the density of states away from the Fermi level, give 1.1 K. At a quarter of that temperature, the middle 90% of the states at the Fermi level have gaps of 0.11 to 0.22 meV, a spread of 65% of their mean.", "The coupling makes the electrons 1 + λ = 1.41 times as heavy, and with that their heat capacity over the temperature is γ = 34.74 mJ/(mol K²) per formula unit. The bands alone give a plasma energy of E = 2.3 eV and a Fermi speed of v = 0.19 × 10⁶ m/s, in the mean over directions. Without defects, the London penetration depth is then ħc√(1 + λ)/E = 101 nm. Mitrović's fit gives a superconducting gap of Δ = 0.0973 meV for the isotropic transition, and so a coherence length of ħv/(πΔ(1 + λ)) = 296 nm.", "With an eighth of the points on the mesh for the Fermi surface, λ comes out within 1%, and the transition within 0.1 K. The density of states on the mesh for the Fermi surface is 8% above the converged one, so λ is probably about as much too high. The figure that is given for the states at the Fermi level is the converged one, and not the mesh's. There were 2 runs, in which the phonons' mesh, the k-points and the Fermi surface's mesh stood for supercells of the following widths. At 13, 39 and 90 Å, the Fermi surface wasn't well resolved, and λ was 0.41. The run at 13, 39 and 129 Å gave this result. The phonons' own mesh wasn't refined.", "The Fermi level lies on a narrow peak, where the density of states is 54% above its mean over about 0.2 eV either way. The smeared phonons don't feel that peak, and scattering would wash it out, so λ may be too high.", "The remaining notes are on the crystal's structure and ground state.", "In its magnetic order, a distortion strains the crystal by up to 0.2% and shifts atoms by up to 0.03 Å, which is averaged out in the structure that is given."]}, "run_times": {"this_property": ["r²SCAN single point, 2 runs (15 atoms): 6 s (4×4×4 k-mesh) and 11 s (8×8×8 k-mesh) on 4 vCPUs (AMD EPYC).", "r²SCAN relaxation (15 atoms, 6×6×6 k-mesh, 4 steps): 12 s on 4 vCPUs (AMD EPYC).", "r²SCAN DFPT electron–phonon coupling with its ground state, Boltzmann resistivity and Eliashberg equations, 2 runs (15 atoms, 6×6×6 k-mesh, 2×2×2 q-mesh): 11 min (14×14×14 fine k- and q-mesh) and 12 min (20×20×20 fine k- and q-mesh) on 60 vCPUs (Intel Xeon).", "Together these used 23 vCPU-hours."]}}